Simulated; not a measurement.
{"series": "Loss of X from SiCl2X2 as a radical, in the gas", "what_changes": "the ligand X", "about": "These values are gathered from the members' own records, and the series may have further members that aren't given here. A pair of members is compared in the methods that have both. The methods disagree on it if two put it in opposite orders, each by more than any stated margin, and it's otherwise too close to tell if one is within that margin. Signs are counted likewise. A percentage is null where the mean size is within the margin. Agreement between methods doesn't show that they're right.", "quantities": [{"quantity": "the reaction's enthalpy at 298 K, in kJ/mol", "methods_and_checks": ["Single points, in Gaussian bases, on PBE0-D3(BJ) structures, with shared vibrational and spin–orbit terms. CCSD(T) is in a triple-zeta basis, with MP2's correction to quadruple zeta. A member may never have been made. The check that follows covers only the members that are marked as within it. On 36 measured main-group bond enthalpies (nearly all to H, halogens or alkyls, and none of them to Ga or In), ωB97M-V is off by a mean of 10 kJ/mol (3.1%), and passes the marks that were set beforehand."], "members": [{"member": "SiH2Cl2 (X = H)", "note": "It's within the check.", "ωB97M-V": 385.5, "PBE0-D3(BJ)": 362.4, "r²SCAN-D4": 362.7, "ωB97M(2)": 386.2, "CCSD(T)": 385.7}, {"member": "SiMe2Cl2 (X = Me)", "note": "It's within the check.", "ωB97M-V": 398.7, "PBE0-D3(BJ)": 377.0, "r²SCAN-D4": 359.8, "ωB97M(2)": 398.4, "CCSD(T)": 389.7}, {"member": "SiF2Cl2 (X = F)", "note": "It's within the check.", "ωB97M-V": 658.1, "PBE0-D3(BJ)": 629.2, "r²SCAN-D4": 639.2, "ωB97M(2)": 655.3, "CCSD(T)": 661.2}, {"member": "SiCl2(NH2)2 (X = NH2, amido)", "ωB97M-V": 473.1, "PBE0-D3(BJ)": 447.6, "r²SCAN-D4": 436.0, "ωB97M(2)": 473.7, "CCSD(T)": 466.3}, {"member": "SiCl2(NMe2)2 (X = NMe2, dimethylamido)", "ωB97M-V": 414.8, "PBE0-D3(BJ)": 386.7, "r²SCAN-D4": 369.7, "ωB97M(2)": 418.4, "CCSD(T)": 414.9}, {"member": "SiCl2(OH)2 (X = OH, hydroxo)", "ωB97M-V": 554.7, "PBE0-D3(BJ)": 528.1, "r²SCAN-D4": 527.6, "ωB97M(2)": 555.0, "CCSD(T)": 554.3}, {"member": "SiCl2(OiPr)2 (X = OiPr, isopropoxo)", "ωB97M-V": 511.6, "PBE0-D3(BJ)": 478.8, "r²SCAN-D4": 473.2, "ωB97M(2)": 513.9, "CCSD(T)": 517.1}], "agreement": {"margin": 4.0, "all methods": {"on_each_member's_sign": {"agree": 7, "disagree": 0}, "on_each_pair's_order": {"agree": 20, "disagree": 0, "too_close_to_tell": 1}}, "PBE0-D3(BJ) against ωB97M-V": {"on_each_member's_sign": {"agree": 7, "disagree": 0}, "on_each_pair's_order": {"agree": 21, "disagree": 0}, "mean_difference": -26.7, "mean_absolute_difference_as_percent_of_the_mean_size": 5.5, "mean_absolute_difference_in_changes_between_members_as_percent_of_their_mean_size": 3.9}, "r²SCAN-D4 against ωB97M-V": {"on_each_member's_sign": {"agree": 7, "disagree": 0}, "on_each_pair's_order": {"agree": 20, "disagree": 0, "too_close_to_tell": 1}, "mean_difference": -32.6, "mean_absolute_difference_as_percent_of_the_mean_size": 6.7, "mean_absolute_difference_in_changes_between_members_as_percent_of_their_mean_size": 10.0}, "ωB97M(2) against ωB97M-V": {"on_each_member's_sign": {"agree": 7, "disagree": 0}, "on_each_pair's_order": {"agree": 21, "disagree": 0}, "mean_difference": 0.629, "mean_absolute_difference_as_percent_of_the_mean_size": 0.3, "mean_absolute_difference_in_changes_between_members_as_percent_of_their_mean_size": 2.0}, "CCSD(T) against ωB97M-V": {"on_each_member's_sign": {"agree": 7, "disagree": 0}, "on_each_pair's_order": {"agree": 20, "disagree": 0, "too_close_to_tell": 1}, "mean_difference": -1.04, "mean_absolute_difference_as_percent_of_the_mean_size": 0.7, "mean_absolute_difference_in_changes_between_members_as_percent_of_their_mean_size": 5.2}}}, {"quantity": "the length of the bond that breaks, in Å", "methods_and_checks": ["Relaxed in PBE0-D3(BJ), in the DFT code. On 33 measured gas-phase bond lengths, PBE0-D3(BJ) is off by a mean of 0.009 Å (0.5%), and passes the marks that were set beforehand."], "members": [{"member": "SiH2Cl2 (X = H)", "PBE0-D3(BJ)": 1.474}, {"member": "SiMe2Cl2 (X = Me)", "PBE0-D3(BJ)": 1.85}, {"member": "SiF2Cl2 (X = F)", "PBE0-D3(BJ)": 1.57}, {"member": "SiCl2(NH2)2 (X = NH2, amido)", "PBE0-D3(BJ)": 1.689}, {"member": "SiCl2(NMe2)2 (X = NMe2, dimethylamido)", "PBE0-D3(BJ)": 1.693}, {"member": "SiCl2(OH)2 (X = OH, hydroxo)", "PBE0-D3(BJ)": 1.614}, {"member": "SiCl2(OiPr)2 (X = OiPr, isopropoxo)", "PBE0-D3(BJ)": 1.604}]}]}